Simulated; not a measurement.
{"series": "an adatom's exchange into the top layer, as the crystal changes (dopant: Ga; its sublattice: cation sites; face: (11-20); cover: none)", "what_changes": "the crystal", "about": "These values are gathered from the members' own records, and the series may have further members that aren't given here. A pair of members is compared in the methods that have both. The methods disagree on it if two put it in opposite orders, each by more than any stated margin, and it's otherwise too close to tell if one is within that margin. Signs are counted likewise. A percentage is null where the mean size is within the margin. Agreement between methods doesn't show that they're right.", "quantities": [{"quantity": "the barrier from the lowest earlier minimum on the surface to the saddle, in eV", "methods_and_checks": ["Plane-wave PAW DFT on slabs in the DFT code, with no zero-point terms. A learned potential proposed the structures, r²SCAN+rVV10 converged them, and any other method is a single point on those. This sort of step hasn't been checked against measurements. Where 17 of our saddles' energies from the gas were set against experiments, mostly for small molecules on silicon and metals, r²SCAN+rVV10 was off by 0.38 eV on average (70% of their mean size), and too low in 16. On the same structures the error was 0.30 eV (55%) in rev-vdW-DF2, 0.28 eV (51%) in RPBE. RPBE has no dispersion term, so can put a state that dispersion binds, as it does a large adsorbed molecule, far too high. The methods' agreement is therefore also counted without it."], "members": [{"member": "AlN", "r²SCAN+rVV10": 2.8, "HSE06-D3(BJ)": 2.88, "rev-vdW-DF2": 2.7, "RPBE": 2.63}, {"member": "InN", "note": "The program warned of one of its states in HSE06-D3(BJ).", "r²SCAN+rVV10": 1.17, "HSE06-D3(BJ)": 1.3, "rev-vdW-DF2": 1.06, "RPBE": 1.11}], "agreement": {"margin": 0.03, "all methods but RPBE": {"on_each_member's_sign": {"agree": 2, "disagree": 0}, "on_each_pair's_order": {"agree": 1, "disagree": 0}}, "all methods": {"on_each_member's_sign": {"agree": 2, "disagree": 0}, "on_each_pair's_order": {"agree": 1, "disagree": 0}}, "HSE06-D3(BJ) against r²SCAN+rVV10": {"on_each_member's_sign": {"agree": 2, "disagree": 0}, "on_each_pair's_order": {"agree": 1, "disagree": 0}, "mean_difference": 0.105, "mean_absolute_difference_as_percent_of_the_mean_size": 5.3, "mean_absolute_difference_in_changes_between_members_as_percent_of_their_mean_size": 3.1}, "rev-vdW-DF2 against r²SCAN+rVV10": {"on_each_member's_sign": {"agree": 2, "disagree": 0}, "on_each_pair's_order": {"agree": 1, "disagree": 0}, "mean_difference": -0.105, "mean_absolute_difference_as_percent_of_the_mean_size": 5.3, "mean_absolute_difference_in_changes_between_members_as_percent_of_their_mean_size": 0.6}, "RPBE against r²SCAN+rVV10": {"on_each_member's_sign": {"agree": 2, "disagree": 0}, "on_each_pair's_order": {"agree": 1, "disagree": 0}, "mean_difference": -0.115, "mean_absolute_difference_as_percent_of_the_mean_size": 5.8, "mean_absolute_difference_in_changes_between_members_as_percent_of_their_mean_size": 6.7}}}, {"quantity": "the largest rise on the whole way from the reactants to the products, any desorption included, in eV", "methods_and_checks": ["Plane-wave PAW DFT on slabs in the DFT code, with no zero-point terms. A learned potential proposed the structures, r²SCAN+rVV10 converged them, and any other method is a single point on those. This sort of step hasn't been checked against measurements. Where 17 of our saddles' energies from the gas were set against experiments, mostly for small molecules on silicon and metals, r²SCAN+rVV10 was off by 0.38 eV on average (70% of their mean size), and too low in 16. On the same structures the error was 0.30 eV (55%) in rev-vdW-DF2, 0.28 eV (51%) in RPBE. RPBE has no dispersion term, so can put a state that dispersion binds, as it does a large adsorbed molecule, far too high. The methods' agreement is therefore also counted without it."], "members": [{"member": "AlN", "r²SCAN+rVV10": 2.8, "HSE06-D3(BJ)": 2.88, "rev-vdW-DF2": 2.7, "RPBE": 2.63}, {"member": "InN", "note": "The program warned of one of its states in HSE06-D3(BJ).", "r²SCAN+rVV10": 1.17, "HSE06-D3(BJ)": 1.3, "rev-vdW-DF2": 1.06, "RPBE": 1.11}], "agreement": {"margin": 0.03, "all methods but RPBE": {"on_each_member's_sign": {"agree": 2, "disagree": 0}, "on_each_pair's_order": {"agree": 1, "disagree": 0}}, "all methods": {"on_each_member's_sign": {"agree": 2, "disagree": 0}, "on_each_pair's_order": {"agree": 1, "disagree": 0}}, "HSE06-D3(BJ) against r²SCAN+rVV10": {"on_each_member's_sign": {"agree": 2, "disagree": 0}, "on_each_pair's_order": {"agree": 1, "disagree": 0}, "mean_difference": 0.105, "mean_absolute_difference_as_percent_of_the_mean_size": 5.3, "mean_absolute_difference_in_changes_between_members_as_percent_of_their_mean_size": 3.1}, "rev-vdW-DF2 against r²SCAN+rVV10": {"on_each_member's_sign": {"agree": 2, "disagree": 0}, "on_each_pair's_order": {"agree": 1, "disagree": 0}, "mean_difference": -0.105, "mean_absolute_difference_as_percent_of_the_mean_size": 5.3, "mean_absolute_difference_in_changes_between_members_as_percent_of_their_mean_size": 0.6}, "RPBE against r²SCAN+rVV10": {"on_each_member's_sign": {"agree": 2, "disagree": 0}, "on_each_pair's_order": {"agree": 1, "disagree": 0}, "mean_difference": -0.115, "mean_absolute_difference_as_percent_of_the_mean_size": 5.8, "mean_absolute_difference_in_changes_between_members_as_percent_of_their_mean_size": 6.7}}}, {"quantity": "the reaction energy, in eV", "methods_and_checks": ["Plane-wave PAW DFT on slabs in the DFT code, with no zero-point terms. A learned potential proposed the structures, r²SCAN+rVV10 converged them, and any other method is a single point on those. This sort of step hasn't been checked against measurements. Where 17 of our saddles' energies from the gas were set against experiments, mostly for small molecules on silicon and metals, r²SCAN+rVV10 was off by 0.38 eV on average (70% of their mean size), and too low in 16. On the same structures the error was 0.30 eV (55%) in rev-vdW-DF2, 0.28 eV (51%) in RPBE. RPBE has no dispersion term, so can put a state that dispersion binds, as it does a large adsorbed molecule, far too high. The methods' agreement is therefore also counted without it."], "members": [{"member": "AlN", "r²SCAN+rVV10": 1.79, "HSE06-D3(BJ)": 1.78, "rev-vdW-DF2": 1.81, "RPBE": 1.84}, {"member": "InN", "r²SCAN+rVV10": -1.27, "HSE06-D3(BJ)": -1.31, "rev-vdW-DF2": -1.18, "RPBE": -1.18}], "agreement": {"margin": 0.03, "all methods but RPBE": {"on_each_member's_sign": {"agree": 2, "disagree": 0}, "on_each_pair's_order": {"agree": 1, "disagree": 0}}, "all methods": {"on_each_member's_sign": {"agree": 2, "disagree": 0}, "on_each_pair's_order": {"agree": 1, "disagree": 0}}, "HSE06-D3(BJ) against r²SCAN+rVV10": {"on_each_member's_sign": {"agree": 2, "disagree": 0}, "on_each_pair's_order": {"agree": 1, "disagree": 0}, "mean_difference": -0.025, "mean_absolute_difference_as_percent_of_the_mean_size": 1.6, "mean_absolute_difference_in_changes_between_members_as_percent_of_their_mean_size": 1.0}, "rev-vdW-DF2 against r²SCAN+rVV10": {"on_each_member's_sign": {"agree": 2, "disagree": 0}, "on_each_pair's_order": {"agree": 1, "disagree": 0}, "mean_difference": 0.055, "mean_absolute_difference_as_percent_of_the_mean_size": 3.6, "mean_absolute_difference_in_changes_between_members_as_percent_of_their_mean_size": 2.3}, "RPBE against r²SCAN+rVV10": {"on_each_member's_sign": {"agree": 2, "disagree": 0}, "on_each_pair's_order": {"agree": 1, "disagree": 0}, "mean_difference": 0.07, "mean_absolute_difference_as_percent_of_the_mean_size": 4.6, "mean_absolute_difference_in_changes_between_members_as_percent_of_their_mean_size": 1.3}}}]}